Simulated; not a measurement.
{"step": "ZrCp2Cl* → ZrCpCl* + (Cp)*", "abbreviations": {"Cp": "cyclopentadienyl, C5H5"}, "face": "D0₂₃-ZrAl₃(110)", "about": "Part of a network of reactions for the thermal atomic layer deposition of ZrAl3 on itself. The slab was cut from the crystal at rev-vdW-DF2's lattice (a = 4.007, c = 17.296 Å), and is 8.6 Å thick, with its lowest 57% of atoms held and Al outermost. In rev-vdW-DF2 it had the lowest surface energy of 26 endings of 5 low-index faces that aren't polar, each in its smallest cell, at chemical potentials midway between those of the film's equilibria with its two neighbouring solids. In rev-vdW-DF2's tests of this slab with Cl, CO and an adatom, a finer k-mesh than the energies' moved an energy of adsorption by up to 0.03 eV (1.9%), a wider cell (where the site was the same) by 0.01 eV (0.7%), and more held layers by 0.05 eV (3.6%), where the percentages are of those energies' mean size. The film is taken to be this form of the crystal, though it may grow in another, or be amorphous.", "method": "Plane-wave PAW DFT in our DFT code. rev-vdW-DF2 made the structures and vibrations, from starts that learned potentials proposed, and r²SCAN+rVV10, optB88-vdW and RPBE are single points on those structures. optB88-vdW is close kin to rev-vdW-DF2, so their agreement shows little, and RPBE has no dispersion, so it binds large fragments too weakly. A star marks what is adsorbed. Each fragment is alone in its cell on a clean face, where a film that grows is crowded and rough. Energies are electronic, with no zero-point energy unless they say so. The slab is Al110Zr30, with its lowest 80 atoms held, in a cell of 2.45 nm² by 27.5 Å, with a dipole correction. Its k-mesh is 2×2 shifted for structures and 2×2 shifted for energies, which are extrapolated from a Gaussian smearing of 0.2 eV. Each energy had a search for lower electronic states. rev-vdW-DF2's also tested for a magnet, and the other methods have spin only where it found one. Wavenumbers are with the slab held still, so by the reduced mass the stretch of a bond to one of its atoms is too low, by up to about half where that atom is much the lighter. Reactants and products are each at their lowest found, and apart, from runs that aren't among those timed here. Atoms count as bonded within 1.22 times the sum of their covalent radii plus 0.1 Å, and hollows of different stacking aren't told apart.", "search": "The learned potential PET-MAD began 32 scans, and refined the lowest, which it also tried at 24 other places. Another learned potential climbed from 32 copies of the lowest tops. A second search began from a low pose of ZrCp2Cl* that DFT had relaxed. DFT tried 3 of the lowest paths, and a lower one may exist. Moves between sites and conformers are taken to be faster than the step. One calculator jumped between all these structures, which is the likely cause of any warning on its trajectory's energy.", "known_errors": ["Against 15 barriers of small molecules on Ru, Rh, Ir and NiAl, derived from measurements (three are those of functionals that match molecular beams, one of them RPBE), the mean absolute error was 0.41 eV (46% of the mean size) in rev-vdW-DF2, 0.50 (55%) in r²SCAN+rVV10, 0.35 (39%) in optB88-vdW and 0.16 (18%) in RPBE. On average rev-vdW-DF2 put the 7 from the gas 0.56 eV (77%) too low, the 5 splittings on the surface 0.29 eV (31%) too low and the 3 recombinations 0.28 eV (22%) too high. In rev-vdW-DF2, 29 differences between them of over 0.2 eV (0.87 on average) were 58% off, and 86% had the right sign. So rev-vdW-DF2 missed our pass mark (0.2 eV and 25%, with differences under 50% off and 85% right in sign). RPBE met it. Trends between faces are barely tested. No measured case had a halogen, a precursor or a large ligand, or was on Mo or a silicide.", "In all 26 whole reactions that were checked against tabulated enthalpies (of metal halides, carbonyls and RuO₄), all four methods put the way from the gaseous precursor to the film too far uphill, by a mean 1.6 to 1.9 eV a molecule (47% to 57% of the mean size). Their spread doesn't show this error, and how it's shared among the steps is unknown.", "A random 162 steps were searched again on PET-MAD alone, about three times as hard and from another seed. In rev-vdW-DF2 its top was over 0.1 eV lower (about 14% of a typical barrier) in 24, and that much higher in 11. Only 10 of the lower ones were converged saddles that lead to the products, and those were at most 0.5 eV lower.", "As a test of the program alone, VASP made r²SCAN+rVV10 single points on the same structures for 1099 steps of smaller fragments without spin. Its barriers differed from our DFT code's by a mean 0.004 eV (0.6% of their mean size), and by at most 0.03."], "outcome": "The top is a saddle that was converged on DFT's forces, with a negative curvature along its mode. DFT relaxations from its two sides gave the structures before and after it. Those could stop at 0.05 eV/Å, so either may be a shelf and no true minimum.", "top_above_the_reactants_eV": {"optB88-vdW": 0.85, "RPBE": 0.99}, "reaction_energy_eV": {"rev-vdW-DF2": -0.26, "r²SCAN+rVV10": -0.31, "optB88-vdW": -0.16, "RPBE": -0.22, "range": "0.15 eV, 63% of their mean size (0.15 eV without RPBE)", "signs": "agree"}, "rates": {"about": "By transition-state theory, at kT/h over the highest in free energy of the top and the two sides, with no tunnelling, diffusion or count of equivalent paths. Where two fragments meet, a constant is per site, and is to be multiplied by both coverages. The adsorbate's atoms vibrate harmonically on a rigid slab, with imaginary modes and those under 50 cm⁻¹ raised to that, which understates the entropy of what is loosely bound.", "°C": [200, 300, 400], "forward": {"rev-vdW-DF2_zero_point_change_to_the_top_eV": -0.08, "rev-vdW-DF2_prefactor_over_the_top_at_300_°C_per_s": "7.5e+12", "log10_rate_constant_per_s": {"rev-vdW-DF2": [5.6, 6.9, 7.9], "r²SCAN+rVV10": [5.6, 6.9, 7.9], "optB88-vdW": [4.6, 6.1, 7.2], "RPBE": [3.1, 4.9, 6.1], "range": [2.5, 2.0, 1.8], "range_without_RPBE": [1.0, 0.8, 0.7]}}, "backward": {"rev-vdW-DF2_zero_point_change_to_the_top_eV": -0.02, "rev-vdW-DF2_prefactor_over_the_top_at_300_°C_per_s": "3.4e+12", "log10_rate_constant_per_s": {"rev-vdW-DF2": [2.0, 3.9, 5.2], "r²SCAN+rVV10": [1.5, 3.4, 4.8], "optB88-vdW": [2.0, 3.9, 5.2], "RPBE": [-0.1, 2.1, 3.7], "range": [2.1, 1.8, 1.5], "range_without_RPBE": [0.5, 0.5, 0.4]}}}, "in_rev-vdW-DF2": {"apart": {"ZrCp2Cl*": "Zr to 1 Al; Cl to 1 Al", "ZrCpCl*": "Zr to 5 Al; Cl to 1 Al", "(Cp)*": "C to 1 Al (×2)"}, "along_the_path": {"before": {"eV_against_the_top_on_the_structures_mesh": -0.03, "parting_Zr1–C4_Å": 2.88, "bonded": "Zr to 5 Al; C to 1 Al (×2); Cl to 1 Al"}, "top": {"eV_against_the_top_on_the_structures_mesh": 0.0, "parting_Zr1–C4_Å": 3.18, "bonded": "Zr to 5 Al; C to 1 Al (×2); Cl to 1 Al"}, "after": {"eV_against_the_top_on_the_structures_mesh": -0.37, "parting_Zr1–C4_Å": 5.57, "bonded": "Zr to 5 Al; C to 1 Al; Cl to 1 Al"}}, "at_the_top": {"bonds_to_the_slab_Å": {"Zr1–Al(s)": [2.89, 2.92, 3.07, 3.08, 3.23], "C6–Al(s)": [2.53], "C10–Al(s)": [2.29], "Cl22–Al(s)": [2.36]}, "own_bonds_Å": {"C2–C4": 1.4, "C4–C6": 1.44, "C6–C8": 1.4, "C2–C10": 1.43, "C8–C10": 1.44, "Zr1–C12": 2.55, "Zr1–C14": 2.52, "C12–C14": 1.43, "Zr1–C16": 2.49, "C14–C16": 1.42, "Zr1–C18": 2.5, "C16–C18": 1.42, "Zr1–C20": 2.54, "C12–C20": 1.42, "C18–C20": 1.42, "Zr1–Cl22": 2.63}, "bader_charge_e": -0.62, "bader_charges_e": {"Zr1": 1.38, "C2": -0.06, "C4": -0.17, "C6": -0.21, "C8": -0.09, "C10": -0.35, "C12": -0.17, "C14": -0.19, "C16": -0.15, "C18": -0.14, "C20": -0.14, "Cl22": -0.8}, "work_function_eV": {"clean": 4.21, "with_it": 3.92}, "largest_move_of_a_slab_atom_Å": 0.24, "wavenumbers_cm-1": "45i 34 56 61 64 69 92 99 110 111 135 150 182 216 237 271 286 292 561 567 585 587 707 727 752 776 789 798 809 813 816 824 840 850 874 882 981 987 994 995 1036 1040 1043 1053 1106 1106 1228 1238 1332 1342 1347 1355 1400 1409 1414 1415 3094 3099 3102 3113 3118 3129 3132 3138 3139 3147", "structure_Å": "Zr1 0.00 0.00 1.50; C2 2.22 -3.20 2.68; H3 3.07 -2.55 2.89; C4 0.87 -2.83 2.68; H5 0.46 -1.90 3.09; C6 0.07 -3.98 2.35; H7 -1.01 -4.03 2.38; C8 0.95 -5.06 2.18; H9 0.67 -6.09 1.98; C10 2.30 -4.58 2.35; H11 3.16 -5.22 2.53; C12 1.71 1.50 2.64; H13 2.66 1.81 2.21; C14 0.48 2.24 2.56; H15 0.37 3.22 2.10; C16 -0.47 1.57 3.37; H17 -1.51 1.87 3.51; C18 0.16 0.44 3.96; H19 -0.32 -0.28 4.63; C20 1.50 0.40 3.51; H21 2.25 -0.35 3.77; Cl22 -2.15 -1.21 2.41; Al(s) -0.02 -0.42 -1.39; Al(s) 0.11 -2.89 0.06; Al(s) -2.34 -1.42 0.07; Al(s) 2.37 0.74 -0.31; Al(s) -0.06 2.25 -0.33; Al(s) 2.63 -4.43 0.09"}}, "notes": ["Whatever has over nine atoms other than H is in a wider cell than the rest. Each energy is taken against its own cell's clean slab."], "run_times": ["a search for a fragment's poses with the learned potential PET-MAD (162 atoms): 1,431 s on 16 vCPUs (Intel Xeon).", "a search for a step's saddles with the learned potential PET-MAD, 2 runs (162 atoms): 3,912 to 4,893 s each on 16 vCPUs (AMD EPYC, Intel Xeon).", "rev-vdW-DF2 search for a saddle and its ends in our DFT code, with the learned potential PET-MAD choosing the steps, 5 runs (162 atoms): 1,514 to 9,262 s each on 16 vCPUs (AMD EPYC, Intel Xeon).", "rev-vdW-DF2 relaxation of a slab in our DFT code (140 atoms): 65 s on 16 vCPUs (AMD EPYC).", "rev-vdW-DF2 single point on a slab in our DFT code, with a search for lower electronic states, 3 runs (140 to 162 atoms): 54 to 376 s each on 16 vCPUs (AMD EPYC).", "r²SCAN+rVV10 single point on a slab in our DFT code, with a search for lower electronic states, 2 runs (140 to 162 atoms): 148 to 318 s each on 16 vCPUs (AMD EPYC, Intel Xeon).", "optB88-vdW single point on a slab in our DFT code, with a search for lower electronic states, 2 runs (140 to 162 atoms): 87 s each on 16 vCPUs (Intel Xeon).", "RPBE single point on a slab in our DFT code, with a search for lower electronic states, 2 runs (140 to 162 atoms): 33 to 82 s each on 16 vCPUs (AMD EPYC, Intel Xeon).", "searches for saddles and their ends with a learned potential, and not DFT (162 atoms): 13 s on one shared H100.", "rev-vdW-DF2 force constants of an adsorbate by finite differences in our DFT code, 4 runs (162 atoms): 1,185 to 3,034 s each on 16 vCPUs (AMD EPYC, Intel Xeon)."]}